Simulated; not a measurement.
{"formula": "AgBr", "space_group": "Fm-3m", "property": "the optical frequencies, with the atoms that move in each", "method": {"name": "lattice dynamics at Γ, starting from the crystal as relaxed in r²SCAN+rVV10", "program": "our DFT code", "run_in": "r²SCAN+rVV10", "as_run": ["Our DFT code calculated the vibrations at Γ from displacements in r²SCAN+rVV10, for the relaxed crystal."], "in_general": "The harmonic frequencies at the zone centre of the primitive cell are calculated in the ground state's own method and magnetic order, for a metal or an insulator. They leave out the longitudinal shift, anharmonicity and the rest of the zone, so they can't show that a crystal is stable. Against 15 or more crystals' measurements, r²SCAN's and HSE06's highest frequency was typically 2 or 3% off, more if soft. Our DFT code gives the force constants, or VASP the forces on displaced atoms, from which our own scripts take them. The scripts impose the crystal's symmetry and the acoustic sum rule, and find the modes."}, "notes": ["Our DFT code calculated the vibrations at Γ from displacements in r²SCAN+rVV10, for the relaxed crystal."], "structure": {"cell": {"a": 5.735}, "sites": [["Ag", "4a", 0, 0, 0], ["Br", "4b", 0.5, 0.5, 0.5]], "relaxed_in": "r²SCAN+rVV10", "starting_structure": "a measured one from the Crystallography Open Database"}, "values": {"lowest_optical_vibration_at_Γ_in_cm⁻¹": 92, "highest_vibration_at_Γ_without_the_longitudinal_shift_in_cm⁻¹": 92}, "notes_on_the_results": {"notes": ["Optical vibrations at Γ in cm⁻¹: 92 (×3). Its kinetic energy is 57% Br and 43% Ag. In a polar crystal these are the transverse frequencies.", "Each element's frequency in cm⁻¹, if one of its atoms moved in every primitive cell, all in step, with the other atoms held, as a root mean square over sites and directions: Ag 60 and Br 69. The root mean square of all the frequencies at Γ, with the three acoustic ones as zero, is 65 cm⁻¹."]}, "run_times": {"this_calculation": ["Our DFT code, r²SCAN+rVV10 finite-difference Γ-point phonons with their ground state (2 atoms, 6×6×6 k-mesh): 12 s on 4 vCPUs (Intel Xeon)."]}}